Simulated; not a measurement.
{"formula": "SrS3O10", "space_group": "P2_1/c", "property": "point defect", "of": {"defect": "O vacancy", "site": ["O", "4e", 0.3251, 0.0302, 0.6272]}, "method": {"name": "r²SCAN supercell at one k-point, searched from several starting structures in PBEsol, corrected for its size, and set against HSE06's band edges", "program": "VASP 6.6.1, with our DFT code for the band edges and the permittivity, and pydefect 0.10.1 for the correction", "known_error": "Seven anion vacancies' levels were 0.6 eV from measured ones on average; formation energies were 0.5 eV off for Schottky and Frenkel pairs, nearly all in halides, and a like calculation of neutral oxygen vacancies was 0.8 eV off."}, "notes": ["Each charge's spin was chosen at a k-point that splits degenerate levels, and in PBEsol unless another came close there, so a higher one may be the true one. Only the nearest neighbours are listed, so longer bonds may be left out.", "The remaining notes are on the crystal's structure and ground state.", "The gap in r²SCAN is typically 20 to 30% too narrow, by our tests."], "caution": "Some of these results are doubtful; see the notes after them.", "values": {"stable_charges": null, "transition_levels": null, "formation_energy_with_fermi_level_at_valence_band_top_eV": null, "formation_energy_with_fermi_level_in_mid_gap_eV": null}, "structure": {"cell": {"a": 8.759, "b": 9.324, "c": 13.391, "beta": 128.82}, "sites": [["Sr", "4e", 0.2273, 0.2236, 0.0245], ["S", "4e", 0.0505, 0.0783, 0.2128], ["S", "4e", 0.2967, 0.62, 0.1339], ["S", "4e", 0.3438, 0.6638, 0.4954], ["O", "4e", 0.0094, 0.5709, 0.6776], ["O", "4e", 0.104, 0.6619, 0.0854], ["O", "4e", 0.1057, 0.1607, 0.149], ["O", "4e", 0.1555, 0.109, 0.3459], ["O", "4e", 0.1776, 0.646, 0.3478], ["O", "4e", 0.3179, 0.5637, 0.5647], ["O", "4e", 0.3251, 0.0302, 0.6272], ["O", "4e", 0.3101, 0.679, 0.0168], ["O", "4e", 0.4555, 0.6924, 0.2481], ["O", "4e", 0.4772, 0.1623, 0.9865]], "relaxed_in": "r²SCAN", "starting_structure": "a guess, made by putting other elements into another crystal's structure, and relaxing or resizing it with learned potentials"}, "ground_state": {"method": "r²SCAN", "program": "our DFT code", "energy_above_hull_meV_per_atom": 0, "magnetic_order": "none"}, "notes_on_the_results": {"notes": ["Charges from +2 to −4 were calculated, in a supercell of 112 atoms whose images lie 12.8 Å apart. There, at one mean-value k-point, away from Γ, VASP relaxed 15 defect structures with PBEsol, and then, with r²SCAN, the best at each charge that the defect held. A relaxation stops, often at its first step in the second functional, once it is predicted to gain under 4 meV more in the first or 8 meV in the second, and that gain is counted. One that runs out of steps may have up to 50 meV left. The size correction (after Kumagai and Oba) uses a static permittivity of 4.8 to 5.3 by axis. Of three sites it is on the one that is lowest at a charge of +2, by 0.08 and 0.28 eV in PBEsol. Its other charges were started only there, and on another site its levels may differ. Of the ten sites that O has, only three were calculated.", "The band edges are HSE06's, by our DFT code, 7.2 eV apart. Aligned by the mean electrostatic potential, HSE06's valence-band top lies 0.87 eV below r²SCAN's, and its conduction-band bottom 0.50 eV above r²SCAN's, whose gap is 5.85 eV with the supercell's settings. Unless it is said below, a deep level stays put while those edges move, so its depth changes by that edge's shift.", "The defect's levels aren't settled, since at a charge of −3 and −4 a run didn't finish or didn't settle.", "The study goes on without counting those runs of the defect, so none of the numbers below is settled. That leaves no calculated state at a charge of −4, though one there may be stable. It may lie far lower, so any formation energy below may be far too high, and any charge beyond those that were calculated is a guess. As the Fermi level rises through the gap, the defect's charge goes from +1 to 0, then −1, then −2, then −3. (+1/0) lies 0.88 eV above the valence-band top and 6.34 eV below the conduction-band bottom. (0/−1) lies 4.69 eV above the valence-band top and 2.52 eV below the conduction-band bottom. (−1/−2) lies 5.34 eV above the valence-band top and 1.88 eV below the conduction-band bottom. (−2/−3) lies 5.86 eV above the valence-band top and 1.35 eV below the conduction-band bottom.", "At a charge of +1, with one unpaired electron and 85% of the atoms' spin on one S and two O, its nearest S (at first 1.43 Å away) moves about 0.15 Å outwards. At a charge of 0, its nearest S (at first 1.43 Å away) moves about 0.1 Å inwards. At a charge of −1, with one unpaired electron and 98% of the atoms' spin on one S and two O, one S atom nearby moves 1.0 Å, and then has 2 O at 1.50 Å. At a charge of −2, with two unpaired electrons and 94% of the atoms' spin on two S and five O, one S atom nearby moves 1.0 Å, and then has 2 O at 1.50 Å. At a charge of −3, with one unpaired electron and 98% of the atoms' spin on one S and two O, one S atom nearby moves 1.0 Å, and then has 2 O at 1.50 Å.", "Formation energy, not settled: 0.55 eV with the Fermi level in mid-gap (−0.33 eV at the valence-band top and −5.20 eV at the conduction-band bottom), under the conditions of growth that favour the defect most, with a chemical potential, counted from the element at 0 K, of −1.62 eV for O, in equilibrium with elemental S and solid SrSO₄ from the Materials Project. Under the conditions that favour it least, it costs 0.52 eV more. Where the energy is below zero, the defect would form until it had moved the Fermi level.", "At a charge of −1 the defect can capture a hole from the valence-band top, which frees 4.69 eV. Its luminescence isn't settled, since its levels aren't, so these numbers are only for information. The atoms then move, by 6.0 amu^½ Å in mass-weighted distance, and give 1.54 eV to phonons, so the emission peaks at 3.15 eV. Of that relaxation, 0.40 eV is the correction for the cell's size, mostly for the ions' polarisation beyond it. The motion and its forces are only those within the cell. By the forces that set off that motion, the phonons' mean energy is 78 meV, and so the Huang–Rhys factor is 20. That makes the band 0.82 eV wide at half its height in the cold, and 0.86 eV at 300 K. The two states' parabolas cross 1.6 eV up, which is the classical barrier to capture without light. Any error in HSE06's gap passes into these energies.", "At a charge of −3 and −4 at least one starting structure didn't settle, or rearranged the whole cell, and is left out. At a charge of −3 the defect has more electrons than its kind usually holds. The extra electrons may be trapped on the host's atoms beside it, and no run shows whether they would be lower if trapped far away."]}, "run_times": {"this_property": ["Our DFT code, r²SCAN single point (56 atoms, 12 k-points): 10 s on 16 vCPUs (AMD EPYC).", "Our DFT code, HSE06 single point with band energies (56 atoms, 8 k-points, bands at 1 k-point): 3.0 min on 32 vCPUs (AMD EPYC).", "Our DFT code, r²SCAN single point with band energies (56 atoms, 36 k-points, bands at 4 k-points): 16 s on 16 vCPUs (AMD EPYC).", "Our DFT code, r²SCAN DFPT Γ-point phonons, permittivity and Born charges with their ground state (56 atoms, 12 k-points, further k-points of its own for the field's response): 3.5 min on 16 vCPUs (AMD EPYC).", "pydefect, finite-size charge corrections, 19 runs: 2 to 3 s each on 4 vCPUs, summing to 44 s.", "Its runs, timed or not, include those on the perfect crystal, and any on an element, but not those behind its hull of competing phases."]}}